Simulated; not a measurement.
{"formula": "VMo7", "space_group": "R-3m", "property": "optical response and colour of a metal", "method": {"name": "r²SCAN", "program": "dft", "known_error": "In our tests on 21 metals, its reflectance near 633 nm missed the measured one by 4 percentage points in the median, but by 19 to 28 in copper, TiN and AuAl₂, and in an earlier test by 38 in VN."}, "notes": ["The spectrum is that of independent particles, without local fields or spin–orbit coupling. The free electrons' damping isn't calculated, but taken as 0.1 eV. The transitions between bands are smeared by 0.1 eV, and their lifetimes, which would smooth peaks and dips, are left out.", "A reflectance is a flat surface's at normal incidence, and the colour is that of its mirror reflection in daylight. They and ε are means over polarisations. The film is free-standing and has that mean ε, and the sunlight is AM1.5G. The sphere is far smaller than the wavelength, and a value for a range is a mean over photon energy.", "The lowest plasmon is taken as the first energy at which ε₁ rises through zero with an ε₂ under 2, or under 5 if that zero is sharp. The strongest peak of energy loss can lie far higher. Over 8 eV ε₁ often grazes zero, so the plasmon can be many eV wide, and another zero could have counted. Its energy hasn't been tested against measurement."], "values": {"unscreened_plasma_energy_of_free_electrons_eV": 7.21, "least_unscreened_plasma_energy_over_polarisations_eV": 7.11, "polarisation_of_plasmon_and_onset": "none, as they are those of the mean ε", "lowest_plasmon_eV": 11.17, "interband_onset_eV": null, "reflectance_percent": {"450 nm": 58, "550 nm": 58, "633 nm": 60, "650 nm": 61}, "permittivity_at_633_nm": {"ε1": -1.6, "ε2": 29}, "interband_ε2": {"0.5 eV": 29, "0.75 eV": 24, "1 eV": 27, "1.25 eV": 31, "1.5 eV": 34, "2 eV": 28, "3 eV": 24, "5 eV": 18}, "plasmonic_quality_−ε1/ε2_at_633_nm": 0.05, "colour_CIELAB": {"L*": 81, "a*": 1, "b*": 1, "C*": 1}, "sunlight_absorbed_by_an_opaque_piece_percent": 34, "daylight_through_a_10_nm_film_percent": 15, "width_of_hyperbolic_range_eV": 0.0, "absorption_of_a_small_sphere_in_water_um2_per_um3": {"400 to 700 nm": 9.4, "700 to 1350 nm": 3.9}, "mean_interband_ε2_from_800_to_2500_nm": 28}, "structure": {"cell": {"a": 8.848, "c": 10.847}, "sites": [["V", "6c", 0, 0, 0.1248], ["Mo", "6c", 0, 0, 0.3742], ["Mo", "18h", 0.1659, 0.8341, 0.2081], ["Mo", "18h", 0.1657, 0.8343, 0.958]], "relaxed_in": "r²SCAN", "starting_structure": "a calculated one from the Alexandria database"}, "ground_state": {"method": "r²SCAN", "program": "dft", "energy_above_hull_meV_per_atom": 1, "magnetic_order": "none"}, "notes_on_the_results": {"notes": ["The free electrons' plasma energy is 7.21 eV (7.1 across c and 7.4 along c). The mean ε₁ first rises through zero at 2.09 eV, but with an ε₂ of 28 that is too damped to count as a plasmon. The lowest zero that is sharp, or has little loss, is the plasmon at 11.17 eV.", "Up to 8 eV, the mean ε₂ of the transitions between bands has local peaks of 35 at 1.6 eV and 5.3 at 7.8 eV. It is already over 1 at 0.3 eV, the lowest energy that is looked at, so no onset is given. A clear window, in which it stays under 1 just above the plasmon, is looked for only where the plasmon lies under 5 eV.", "The absorption of a small sphere of it in water has no strong, clear peak between 0.5 and 5 eV, but rises to 22 μm² per μm³ by 5 eV. The sphere's plasmon needs ε₁ near −3.5 and a small ε₂.", "From 3.71 eV to 3.79 eV, ε₁ is negative for one polarisation and positive for another, and that is the widest of several such stretches. But to count as hyperbolic it has to be larger in size than ε₂ in both, and no such range is 0.05 eV wide. Within that stretch it comes nearest at 3.76 eV, where ε is −0.31 + 26i across c and 0.28 + 26i along c."]}, "run_times": {"this_property": ["r²SCAN single point with independent-particle optics (16 atoms, 256 k-points, 267 bands, k·p interpolation between the k-points): 3.1 min on 4 vCPUs (AMD EPYC)."]}}